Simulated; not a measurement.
{"formula": "KLi2VCl6", "space_group": "R-3", "property": "electric field gradients and quadrupole couplings", "method": {"name": "r²SCAN+U+rVV10 (U = 1 eV on V)", "program": "dft", "known_error": "In our tests on 74 crystals, none a known magnet or with a U, 83 quadrupole couplings lay typically 10% from the measured ones, but small ones can be far off, and in four salts with nearly degenerate d orbitals Fe's Mössbauer splittings were mostly 1.6 to 3 times too large."}, "notes": ["The gradients are for atoms at rest. Vzz is the tensor's principal value of largest size. A coupling is the size of eQVzz/h, for the isotope's tabulated quadrupole moment Q (Stone, IAEA, INDC(NDS)-0833, 2021).", "The gradients are those of the magnetic state, whose order, uneven filling of the orbitals or slight distortion can give a site a gradient or an asymmetry that the structure's symmetry forbids. Where it makes a site's atoms differ, the largest is given. An NQR line leaves out the hyperfine field of that order, which would split it.", "The remaining notes are on the crystal's structure and ground state.", "In our tests on five chlorides and bromides, the gap in r²SCAN with a U was up to 1.5 eV too narrow.", "r²SCAN+U+rVV10 can choose the wrong magnetic order, or give one to a crystal that really has none."], "caution": "The crystal's structure or ground state is in some doubt; see the notes after the results.", "values": {"sites": {"K": {"Vzz_1e21_V_per_m2": -1.56, "asymmetry": 0.0, "isotope": "39K", "quadrupole_coupling_size_MHz": 2.27, "highest_NQR_line_MHz": 1.13}, "Li": {"Vzz_1e21_V_per_m2": 0.013, "asymmetry": 0.0, "isotope": "7Li", "quadrupole_coupling_size_MHz": 0.013, "highest_NQR_line_MHz": 0.006}, "V": {"Vzz_1e21_V_per_m2": 7.73, "asymmetry": 0.0, "isotope": "51V", "quadrupole_coupling_size_MHz": 9.72, "highest_NQR_line_MHz": 2.08}, "Cl": {"Vzz_1e21_V_per_m2": 7.97, "asymmetry": 0.18, "Vzz_axis": "towards a neighbouring V", "isotope": "35Cl", "quadrupole_coupling_size_MHz": 15.7, "highest_NQR_line_MHz": 7.91}}}, "structure": {"cell": {"a": 6.24, "c": 21.698}, "sites": [["K", "3a", 0, 0, 0], ["Li", "6c", 0, 0, 0.1712], ["V", "3b", 0, 0, 0.5], ["Cl", "18f", -0.0009, 0.3155, 0.5627]], "relaxed_in": "r²SCAN+U+rVV10 (U = 1 eV on V)", "starting_structure": "a calculated one from the Alexandria database"}, "ground_state": {"method": "r²SCAN+U+rVV10", "program": "dft", "energy_above_hull_meV_per_atom": 13, "magnetic_order": "ferromagnetic", "kind_of_order_is_decided_in_this_method": false}, "notes_on_the_results": {"notes": ["By Löwdin's projections, Cl's p orbital along the axis of Vzz holds 1.77 electrons, and the two across it 1.92 each on average. These counts move charge from anions to cations, so they compare only between sites with like neighbours, and to about 0.03 electron. In our tests an imbalance of under 0.2 electron followed the gradient poorly.", "The remaining notes are on the crystal's structure and ground state.", "The magnetic order is undecided, since the lowest states are too close to rank with confidence.", "The gap depends on the order: in r²SCAN+U+rVV10 and on the same k-points, another state, with opposed spins and no net moment, has a gap that is 0.14 eV wider.", "The electrons with a U may settle in several states, and this is the lowest that a search found in this cell."]}, "run_times": {"this_property": ["r²SCAN+U+rVV10 single point with electric field gradients (10 atoms, 200 k-points, spin-polarised): 29 s on 16 vCPUs (AMD EPYC).", "r²SCAN+U+rVV10 single point (10 atoms, 200 k-points, spin-polarised): 16 s on 16 vCPUs (Intel Xeon).", "Together these used 12 vCPU-minutes."]}}